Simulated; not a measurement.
{"formula": "ZnSe2O5", "space_group": "Pbcn", "property": "point defect", "of": {"defect": "F on O's site", "site": ["O", "4c", 0, 0.4309, 0.25]}, "method": {"name": "HSE06 supercell at one k-point, with the atoms held where r²SCAN left them after a search in PBEsol, and corrected for its size", "program": "VASP 6.6.1, with our DFT code for the band gap and the permittivities, and pydefect 0.10.1 for the correction"}, "notes": ["Only the nearest neighbours are listed, so longer bonds may be left out.", "The remaining notes are on the crystal's structure and ground state.", "The gap in r²SCAN is typically 20 to 30% too narrow, by our tests."], "caution": "Some of these results are doubtful; see the notes after them.", "values": {"host_band_gap_eV": 4.41, "stable_charges": [1, 0, -1], "transition_levels": [{"charges": "+1/0", "above_valence_band_eV": 2.52, "below_conduction_band_eV": 1.89}, {"charges": "0/-1", "above_valence_band_eV": 2.64, "below_conduction_band_eV": 1.77}]}, "structure": {"cell": {"a": 6.801, "b": 10.436, "c": 6.055}, "sites": [["Zn", "4c", 0, 0.0597, 0.25], ["Se", "8d", 0.1319, 0.3453, 0.0296], ["O", "4c", 0, 0.4309, 0.25], ["O", "8d", 0.1579, 0.0668, 0.5448], ["O", "8d", 0.1951, 0.2097, 0.1569]], "relaxed_in": "r²SCAN", "starting_structure": "a calculated one from the Materials Project"}, "ground_state": {"method": "r²SCAN", "program": "our DFT code", "energy_above_hull_meV_per_atom": 0, "magnetic_order": "none"}, "notes_on_the_results": {"notes": ["Charges from +1 to −1 were calculated, in a supercell of 128 atoms whose images lie 12.5 Å apart. There, at one mean-value k-point, away from Γ, VASP relaxed 13 defect structures with PBEsol, and then, with r²SCAN, the best at each charge that the defect held. A relaxation stops, often at its first step in the second functional, once it is predicted to gain under 4 meV more in the first or 8 meV in the second, and that gain is counted. One that runs out of steps may have up to 50 meV left. The size correction (after Kumagai and Oba) uses a static permittivity of 9.5 to 15.0 by axis. Of three sites it is on the one that is lowest at a charge of +1, by 0.01 and 0.19 eV in PBEsol. Its other charges were started only there, and on another site its levels may differ.", "VASP then ran HSE06 on three of the defect's structures and on the perfect cell, with the atoms held. Those are the states that were stable in r²SCAN or might become so, and the hybrid hasn't tested any other charge. The valence-band top is the perfect cell's highest level, moved by r²SCAN's step from its k-point to the true top, and the gap of 4.4 eV is HSE06's by our DFT code.", "As the Fermi level rises through the gap, the defect's charge goes from +1 to 0, then −1. (+1/0) lies 2.52 eV above the valence-band top and 1.89 eV below the conduction-band bottom. (0/−1) lies 2.64 eV above the valence-band top and 1.77 eV below the conduction-band bottom.", "Counting from the valence-band top, the study from r²SCAN's energies, in the same gap, has (+1/0) at 2.47 eV; (0/−1) at 2.56 eV.", "At a charge of +1, it has 2 Se at 1.98 to 2.28 Å, where O had 2 Se at 1.84 Å. At a charge of 0, with one unpaired electron and 61% of the atoms' spin on one Se, it has 1 Se at 1.85 Å, where O had 2 Se at 1.84 Å (of which 1 Se is now 2.65 Å away), and lies 0.6 Å off the site. At a charge of −1, it has 1 Se at 1.80 Å, where O had 2 Se at 1.84 Å (of which 1 Se is now 2.95 Å away), and lies 0.4 Å off the site, and one Se atom has moved 1.0 Å away from the defect's site.", "At a charge of −1, HSE06 leaves a force of 0.7 eV/Å, net of any in the perfect cell, on an atom, so that state might gain up to some tenths of an eV by relaxing.", "The charge 0 is stable by only 0.06 eV, which is within this method's error, so it may not be stable at all. HSE06 often makes so wide a gap too narrow, by a few tenths of an eV or, in the widest, by over 2 eV, so levels may lie further from one edge or both than is given, and one just inside the true gap may be missed."], "on_the_method": {"known_error": "Twenty donors' levels were 0.13 eV from measured ones on average, but the eight deeper than 0.1 eV were 0.3 off and the worst 1.2."}}, "run_times": {"this_property": ["Our DFT code, r²SCAN single point (32 atoms, 24 k-points): 18 s on 4 vCPUs (AMD EPYC).", "Our DFT code, HSE06 single point with band energies (32 atoms, 18 k-points, bands at 1 k-point): 2.3 min on 16 vCPUs (AMD EPYC).", "Our DFT code, r²SCAN single point with band energies (32 atoms, 75 k-points, bands at 4 k-points): 12 s on 16 vCPUs (AMD EPYC).", "Our DFT code, r²SCAN DFPT Γ-point phonons, permittivity and Born charges with their ground state (32 atoms, 24 k-points, further k-points of its own for the field's response): 1.7 min on 16 vCPUs (AMD EPYC).", "pydefect, finite-size charge corrections, 14 runs: 2 to 3 s each on 4 vCPUs, summing to 35 s.", "Its runs, timed or not, include those on the perfect crystal, and the semilocal search for the defect's structures."]}}